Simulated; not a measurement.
{"fragment": "H2", "formula": "H2", "face": "TiN(100)", "about": "Part of a network of reactions for the thermal atomic layer deposition of TiN on itself. The slab was cut from the crystal at rev-vdW-DF2's lattice (a = 4.230 Å), and is 6.4 Å thick, with its lowest 50% of atoms held and N and Ti outermost. In rev-vdW-DF2 it had the lowest surface energy of 6 endings with the film's own formula, of 6 low-index faces that aren't polar, each in its smallest cell. In rev-vdW-DF2's tests of this slab with Cl, CO and an adatom, a finer k-mesh than the energies' moved an energy of adsorption by up to 0.03 eV (1.4%), a wider cell (where the site was the same) by 0.010 eV (0.5%), and more held layers by 0.12 eV (6.2%), where the percentages are of those energies' mean size. Its low work function can bring the program's warning of density in the vacuum, but 7.5 Å more vacuum moved the energies of NH₃, NH₂ and Br by under 0.001 eV (0.1% of their binding). Vibrations are taken on a rigid slab, so by the reduced mass the stretch of a bond to one of its N, other than H's, can be a quarter or more too low.", "method": "Plane-wave PAW DFT. rev-vdW-DF2 made the structures and vibrations, from starts that learned potentials proposed, and r²SCAN+rVV10, optB88-vdW and RPBE are single points on those structures. optB88-vdW is close kin to rev-vdW-DF2, so their agreement shows little, and RPBE has no dispersion, so it binds large fragments too weakly. A star marks what is adsorbed. Each fragment is alone in its cell on a clean face, where a film that grows is crowded and rough. Energies are electronic, with no zero-point energy unless they say so. The slab is Ti48N48, with its lowest 48 atoms held, in a cell of 1.07 nm² by 22.5 Å, with a dipole correction. Its k-mesh is 2×2 shifted for structures and 3×3 for energies, which are extrapolated from a Gaussian smearing of 0.2 eV. Each energy had a search for lower electronic states. rev-vdW-DF2's also tested for a magnet, and the other methods have spin only where it found one. Free molecules and solids were relaxed in rev-vdW-DF2 too, in cells and meshes of their own, and each method has one cutoff for them and the slab. Atoms count as bonded within 1.22 times the sum of their covalent radii plus 0.1 Å, and hollows of different stacking aren't told apart. Wavenumbers are with the slab held still, so by the reduced mass the stretch of a bond to one of its atoms is too low, by up to about half where that atom is much the lighter.", "search": "The learned potential PET-MAD relaxed 40 starts, which were made by bringing the free molecule down onto the face, so a form that lies behind a barrier isn't among them. It then tried 16 changes to the lowest. Another learned potential relaxed 48 more starts. DFT relaxed 2 of the proposed structures.", "known_errors": ["Against 9 binding energies of H, O and small molecules on Ru, Rh and Ir, derived from measurements, the mean absolute error was 0.33 eV (29% of the mean size) in rev-vdW-DF2, 0.49 (43%) in r²SCAN+rVV10, 0.33 (29%) in optB88-vdW and 0.29 (25%) in RPBE. In rev-vdW-DF2, all of them were too strong. RPBE's error is mostly that of NH₃ and two alkanes, which it binds too weakly or not at all. In rev-vdW-DF2, 7 differences between them of over 0.2 eV (0.61 on average) were 25% off, and 100% had the right sign. So rev-vdW-DF2 missed our pass mark (0.2 eV and 25%, with differences under 50% off and 85% right in sign). Trends between faces are barely tested. No measured case had a halogen, a precursor or a large ligand, or was on Mo or a compound.", "A random 75 early fragments were searched again, about three times as hard and from another seed. In rev-vdW-DF2 that found a state over 0.1 eV lower (3% of a mean formation energy) in 6 of them, by at most 0.8 eV. The larger ones among them had had about 50 to 65 starts on PET-MAD, where later ones have 112."], "adsorption_energy_eV": {"reaction": "H2(g) → H2*", "rev-vdW-DF2": -0.12, "r²SCAN+rVV10": -0.17, "optB88-vdW": -0.13, "RPBE": 0.07, "range": "0.24 eV, 196% of their mean size (0.05 eV without RPBE)", "signs": "differ, but only by RPBE's"}, "desorption": {"about": "Whole, by detailed balance with an ideal gas, assuming that every collision sticks with no barrier, on 15 sites a nm². It may react sooner. The adsorbate's atoms vibrate harmonically on a rigid slab, with imaginary modes and those under 50 cm⁻¹ raised to that, which understates the entropy of what is loosely bound.", "°C": [200, 300, 400], "rev-vdW-DF2_zero_point_change_on_adsorbing_eV": 0.09, "free_energy_of_adsorption_at_10_Pa_eV": {"rev-vdW-DF2": [0.79, 0.97, 1.14], "r²SCAN+rVV10": [0.74, 0.91, 1.09], "optB88-vdW": [0.78, 0.95, 1.13]}, "log10_rate_constant_per_s": {"rev-vdW-DF2": [13.2, 13.2, 13.2], "r²SCAN+rVV10": [12.6, 12.7, 12.8], "optB88-vdW": [13.0, 13.1, 13.1], "range": [0.6, 0.5, 0.4]}, "unbound_at_this_structure_or_too_weakly_bound_for_a_rate_in": ["RPBE"]}, "in_rev-vdW-DF2": {"bonded": "no bond to the slab", "bonds_to_the_slab_Å": "none, and the nearest contact is 2.30 Å", "own_bonds_Å": {"H1–H2": 0.76}, "bader_charge_e": -0.02, "bader_charges_e": {"H1": -0.01, "H2": -0.01}, "work_function_eV": {"clean": 3.17, "with_it": 3.05}, "largest_move_of_a_slab_atom_Å": 0.03, "wavenumbers_cm-1": "113 211 289 348 770 4080", "structure_Å": "H1 0.00 0.00 2.14; H2 -0.73 -0.22 2.14"}, "run_times": ["a search for a fragment's poses with the learned potential PET-MAD (98 atoms): 130 s on 16 vCPUs (AMD EPYC).", "relaxations with a learned potential, and not DFT (98 atoms): 5 s on one shared H100.", "rev-vdW-DF2 relaxation of a slab, 3 runs (96 to 98 atoms): 72 to 145 s each on 16 vCPUs (AMD EPYC, Intel Xeon).", "rev-vdW-DF2 single point on a slab, with a search for lower electronic states, 3 runs (96 to 98 atoms): 50 to 317 s each on 16 vCPUs (AMD EPYC, Intel Xeon).", "r²SCAN+rVV10 single point on a slab, with a search for lower electronic states, 2 runs (96 to 98 atoms): 115 to 131 s each on 16 vCPUs (AMD EPYC).", "optB88-vdW single point on a slab, with a search for lower electronic states, 2 runs (96 to 98 atoms): 105 to 119 s each on 16 vCPUs (Intel Xeon).", "RPBE single point on a slab, with a search for lower electronic states, 2 runs (96 to 98 atoms): 47 to 132 s each on 16 vCPUs (Intel Xeon).", "rev-vdW-DF2 force constants of an adsorbate by finite differences in the DFT code (98 atoms): 496 s on 16 vCPUs (Intel Xeon)."]}